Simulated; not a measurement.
{"formula": "NaCuTiSeS2", "space_group": "Cmcm", "property": "relaxed structure and formation energy", "method": {"name": "r²SCAN", "program": "dft", "known_error": "On compounds other than oxides and halides in our tests, it missed measured formation enthalpies by 0.06 eV per atom and volumes by 1.6% on average. Its competing phases and elements may have used any of our builds. Put on one zero, their energies agreed within 0.13 meV per atom in nine of ten, but about one magnetic run in fifty ended in another state."}, "notes": ["A learned potential took the relaxation's first steps, and DFT finished it. No distortion of lower symmetry was looked for, except any that an order of spins or orbitals brings, so the crystal may be unstable against one.", "The hull is built from a list of measured and predicted phases of these elements, in the same method. Most of those were relaxed by a learned potential and then loosely by DFT, which in a few left the potential's cell as it was.", "In our tests the cohesive energies of 22 transition metals missed by 0.4 eV per atom on average, and a compound carries its elements' errors in proportion.", "Our list of phases has no other structure of this formula, so none was compared.", "r²SCAN puts Cu's and Ag's filled d levels too high, so such a compound's gap is typically 0.6 to 1.1 eV too narrow, and can close."], "caution": "Some of these results are doubtful; see the notes after them.", "structure": {"cell": {"a": 3.573, "b": 13.261, "c": 9.717}, "sites": [["Na", "4c", 0, 0.233, 0.25], ["Cu", "4c", 0, 0.5322, 0.25], ["Ti", "4a", 0, 0, 0], ["Se", "4c", 0, 0.9135, 0.25], ["S", "8f", 0, 0.3786, 0.5559]], "relaxed_in": "r²SCAN", "before_relaxation": {"source": "a calculated one from the Open Quantum Materials Database", "space_group": "Cmcm", "cell": {"a": 3.544, "b": 13.511, "c": 9.658}, "sites": [["Na", "4c", 0, 0.2333, 0.25], ["Cu", "4c", 0, 0.5364, 0.25], ["Ti", "4a", 0, 0, 0], ["Se", "4c", 0, 0.9154, 0.25], ["S", "8f", 0, 0.3781, 0.5521]]}}, "values": {"formation_energy_eV_per_atom": -1.16, "energy_above_hull_meV_per_atom": 33, "cohesive_energy_eV_per_atom": 4.18, "band_gap_eV": 0.0, "states_at_fermi_level_per_eV_per_atom": 0.14, "unenhanced_sommerfeld_coefficient_mJ_per_K2_per_mol_of_atoms": 0.33, "density_g_per_cm3": 4.0, "volume_Å3_per_atom": 19.18, "magnetic_order": "none", "dimensions_of_bonding": 3, "is_polar": false, "nearest_neighbours_Å": {"Cu–S": 2.23, "Cu–Se": 2.38, "Ti–S": 2.47, "Na–Se": 2.99}, "neighbours": {"Na": "2 Se at 2.99 Å, 6 S (4 at 2.99 and 2 at 3.54 Å) and 2 Cu at 3.21 Å", "Cu": "2 S at 2.23 Å, 2 Se at 2.38 Å and 4 Ti at 3.05 Å [CuS₂Se₂ tetrahedron, angles 97 to 116°]", "Ti": "4 S at 2.47 Å, 2 Se at 2.69 Å and 4 Cu at 3.05 Å [TiS₄Se₂ octahedron, angles 85 to 95°]", "Se": "2 Cu at 2.38 Å (97° apart), 2 Ti at 2.69 Å and 2 Na at 2.99 Å", "S": "1 Cu at 2.23 Å, 2 Ti at 2.47 Å and 3 Na (2 at 2.99 and 1 at 3.54 Å)"}, "shortest_distances_of_other_pairs_Å": {"Na–Na": 3.57, "Cu–Cu": 3.57, "Ti–Ti": 3.57, "Na–Ti": 3.93}, "lowest_mixture_of_other_formulas": [{"formula": "NaCuTiS3", "space_group": "Pnma", "share_of_atoms": 0.667, "formation_energy_eV_per_atom": -1.245, "structure_is_from": "the Materials Project"}, {"formula": "NaCuTiSe3", "space_group": "P2_1/m", "share_of_atoms": 0.333, "formation_energy_eV_per_atom": -1.09, "structure_is_from": "Alexandria"}], "energy_above_that_mixture_meV_per_atom": 33}, "notes_on_the_results": {"notes": ["The states at the Fermi level are averaged over about 0.1 eV. Its bands overlap so little that this average may be what gives it most of them, so they and the Sommerfeld coefficient are only rough.", "Through its 2 Se and 6 S, Na shares faces with 2 Na, edges with 4 Na, 3 Cu and 6 Ti, and corners with 4 Cu and 4 Ti. Through its 2 Se and 2 S, Cu shares edges with 3 Na and 4 Ti, and corners with 4 Na and 2 Cu (Cu–Se–Cu 97°). Through its 2 Se and 4 S, Ti shares edges with 6 Na, 4 Cu and 2 Ti, and corners with 4 Na and 2 Ti (Ti–Se–Ti 129°).", "The formation energy is relative to bcc Na, fcc Cu, ω-Ti (lower in r²SCAN than its usual form), trigonal Se and orthorhombic S₈.", "No lower state came from starting with parallel spins. The relaxation ended with a net 0.05 μB in its cell of 12 atoms, which counts as only a trace, so the final run had no spin.", "It has no gap, as the valence and conduction bands overlap, by at least 0.07 eV."]}, "run_times": {"relaxation_and_ground_state": ["The learned potential PET-MAD, first guess at the structure, which DFT may not use (12 atoms): 13 s on 4 vCPUs (AMD EPYC).", "r²SCAN single point, 4 runs (12 atoms): from 20 s (144 k-points, light settings) to 35 s (144 k-points, spin-polarised, light settings) on 4 vCPUs (Intel Xeon), summing to 1.7 min.", "r²SCAN single point (12 atoms, 432 k-points): 12 s on 16 vCPUs (Intel Xeon).", "r²SCAN relaxation (12 atoms, 180 k-points, spin-polarised, 5 steps): 11 s on 16 vCPUs (AMD EPYC).", "r²SCAN single point with band energies, 2 runs (12 atoms, 180 k-points): 13 s (bands at 551 k-points) and 25 s (bands at 168 k-points) on 16 vCPUs.", "r²SCAN single point with band energies, 2 runs (12 atoms, 180 k-points): 23 s (bands at 12 k-points) and 45 s (bands at 14 k-points) on 4 vCPUs (Intel Xeon).", "Together these used 29 vCPU-minutes."]}}